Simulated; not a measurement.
{"formula": "Sn2AsP", "space_group": "Amm2", "property": "optical response and colour of a metal", "method": {"name": "r²SCAN", "program": "dft", "known_error": "In our tests on 21 metals, its reflectance near 633 nm missed the measured one by 4 percentage points in the median, but by 19 to 28 in copper, TiN and AuAl₂, and in an earlier test by 38 in VN."}, "notes": ["The spectrum is that of independent particles, without local fields or spin–orbit coupling. The free electrons' damping isn't calculated, but taken as 0.1 eV. The transitions between bands are smeared by 0.1 eV, and their lifetimes, which would smooth peaks and dips, are left out.", "A reflectance is a flat surface's at normal incidence, and the colour is that of its mirror reflection in daylight. They and ε are means over polarisations. The film is free-standing and has that mean ε, and the sunlight is AM1.5G. The sphere is far smaller than the wavelength, and a value for a range is a mean over photon energy.", "The lowest plasmon is taken as the first energy at which ε₁ rises through zero with an ε₂ under 2, or under 5 if that zero is sharp. The strongest peak of energy loss can lie far higher. Over 8 eV ε₁ often grazes zero, so the plasmon can be many eV wide, and another zero could have counted. Its energy hasn't been tested against measurement."], "structure": {"cell": {"a": 5.516, "b": 5.525, "c": 6.216}, "sites": [["Sn", "2a", 0, 0, 0], ["Sn", "2b", 0.5, 0, 0.4815], ["As", "2a", 0, 0, 0.5658], ["P", "2b", 0.5, 0, 0.0613]], "relaxed_in": "r²SCAN", "starting_structure": "a calculated one from the Alexandria database"}, "values": {"unscreened_plasma_energy_of_free_electrons_eV": 7.2, "least_unscreened_plasma_energy_over_polarisations_eV": 2.66, "polarisation_of_plasmon_and_onset": "along b", "lowest_plasmon_eV": 16.01, "interband_onset_eV": null, "reflectance_percent": {"450 nm": 65, "550 nm": 57, "633 nm": 53, "650 nm": 52}, "permittivity_at_633_nm": {"ε1": 13, "ε2": 23}, "interband_ε2": {"0.5 eV": 2.2, "0.75 eV": 1.2, "1 eV": 1.0, "1.25 eV": 1.3, "1.5 eV": 4.2, "2 eV": 24, "3 eV": 22, "5 eV": 9.0}, "colour_CIELAB": {"L*": 80, "a*": -2, "b*": -7, "C*": 7}, "sunlight_absorbed_by_an_opaque_piece_percent": 38, "daylight_through_a_10_nm_film_percent": 15, "width_of_hyperbolic_range_eV": 0.81, "absorption_of_a_small_sphere_in_water_um2_per_um3": {"400 to 700 nm": 7.6, "700 to 1350 nm": 4.9}, "mean_interband_ε2_from_800_to_2500_nm": 1.7}, "ground_state": {"method": "r²SCAN", "program": "dft", "energy_above_hull_meV_per_atom": 38, "magnetic_order": "none"}, "notes_on_the_results": {"notes": ["The free electrons' plasma energy is 7.20 eV (8.6 along a, 8.6 along b and 2.7 along c). The plasmon is given for light polarised along b, where the crystal conducts best. That polarisation's ε₁ first rises through zero at 1.58 eV, but with an ε₂ of 8.2 that is too damped to count as a plasmon. The lowest zero that is sharp, or has little loss, is the plasmon at 16.01 eV. By axis, the lowest plasmons are: none under 8 eV (a zero at 1.58 eV is too damped) along a, none under 8 eV (a zero at 1.58 eV is too damped) along b and 0.62 eV along c.", "Up to 8 eV, the mean ε₂ of the transitions between bands has a local peak of 30 at 2.4 eV. For light polarised along b, the ε₂ of the transitions between bands is already over 1 at 0.3 eV, the lowest energy that is looked at, so no onset is given. A clear window, in which it stays under 1 just above the plasmon, is looked for only where the plasmon lies under 5 eV.", "At 633 nm, depending on the polarisation, it reflects 56% along a, 56% along b and 47% along c, a contrast of 9 points.", "Between 0.5 and 5 eV, a small sphere of it in water absorbs with its most prominent peak at 1.52 eV, where its cross-section for each volume is 16 μm² per μm³ and ε is −3.9 + 6.8i for the polarisation that absorbs most. By 5 eV that cross-section has risen further, to 58. The sphere's plasmon needs ε₁ near −3.5 and a small ε₂.", "From 0.67 eV to 1.48 eV the crystal is hyperbolic: ε₁ is negative for one polarisation and positive for another, and in both larger in size than ε₂. The loss matters least at 0.98 eV, where ε is −58 + 8.8i along a, −58 + 9.4i along b and 12 + 1.2i along c. Its lower end is set by the positive ε₁, and just beyond it ε is 2.3 + 2.7i along c. Its upper end is set by the negative ε₁, and just beyond it ε is −5.9 + 6.3i along a."]}, "run_times": {"this_property": ["r²SCAN single point with independent-particle optics (4 atoms, 640 k-points, 320-point k-mesh for the optics, 53 bands, k·p interpolation between the k-points): 47 s on 4 vCPUs (AMD EPYC)."]}}